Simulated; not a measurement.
{"step": "Al(CH3)* → Al* + CH3*", "face": "θ-CuAl₂(001)", "about": "Part of a network of reactions for the thermal atomic layer deposition of CuAl2 on itself. The slab was cut from the crystal at rev-vdW-DF2's lattice (a = 6.044, c = 4.870 Å), and is 7.1 Å thick, with its lowest 55% of atoms held and Al outermost. In rev-vdW-DF2 it had the lowest surface energy of 29 endings of 9 low-index faces that aren't polar, each in its smallest cell, at chemical potentials midway between those of the film's equilibria with its two neighbouring solids. In rev-vdW-DF2's tests of this slab with Cl, CO and an adatom, a finer k-mesh than the energies' moved an energy of adsorption by up to 0.07 eV (5.8%), a wider cell (where the site was the same) by 0.02 eV (1.8%), and more held layers by 0.10 eV (8.0%), where the percentages are of those energies' mean size. The film is taken to be this form of the crystal, though it may grow in another, or be amorphous.", "method": "Plane-wave PAW DFT in our DFT code. rev-vdW-DF2 made the structures and vibrations, from starts that learned potentials proposed, and r²SCAN+rVV10, optB88-vdW and RPBE are single points on those structures. optB88-vdW is close kin to rev-vdW-DF2, so their agreement shows little, and RPBE has no dispersion, so it binds large fragments too weakly. A star marks what is adsorbed. Each fragment is alone in its cell on a clean face, where a film that grows is crowded and rough. Energies are electronic, with no zero-point energy unless they say so. The slab is Al64Cu24, with its lowest 48 atoms held, in a cell of 1.46 nm² by 25 Å, with a dipole correction. Its k-mesh is 3×3 for structures and 3×3 for energies, which are extrapolated from a Gaussian smearing of 0.2 eV. Each energy had a search for lower electronic states. rev-vdW-DF2's also tested for a magnet, and the other methods have spin only where it found one. Wavenumbers are with the slab held still, so by the reduced mass the stretch of a bond to one of its atoms is too low, by up to about half where that atom is much the lighter. Reactants and products are each at their lowest found, and apart, from runs that aren't among those timed here. Atoms count as bonded within 1.22 times the sum of their covalent radii plus 0.1 Å, and hollows of different stacking aren't told apart.", "search": "The learned potential PET-MAD began 18 scans and 40 guesses with the bonds half made, and refined the lowest, which it also tried at 24 other places. Another learned potential climbed from 32 copies of the lowest tops. DFT tried 2 of the lowest paths, and a lower one may exist. Moves between sites and conformers are taken to be faster than the step. One calculator jumped between all these structures, which is the likely cause of any warning on its trajectory's energy.", "known_errors": ["Against 15 barriers of small molecules on Ru, Rh, Ir and NiAl, derived from measurements (three are those of functionals that match molecular beams, one of them RPBE), the mean absolute error was 0.41 eV (46% of the mean size) in rev-vdW-DF2, 0.50 (55%) in r²SCAN+rVV10, 0.35 (39%) in optB88-vdW and 0.16 (18%) in RPBE. On average rev-vdW-DF2 put the 7 from the gas 0.56 eV (77%) too low, the 5 splittings on the surface 0.29 eV (31%) too low and the 3 recombinations 0.28 eV (22%) too high. In rev-vdW-DF2, 29 differences between them of over 0.2 eV (0.87 on average) were 58% off, and 86% had the right sign. So rev-vdW-DF2 missed our pass mark (0.2 eV and 25%, with differences under 50% off and 85% right in sign). RPBE met it. Trends between faces are barely tested. No measured case had a halogen, a precursor or a large ligand, or was on Mo or a silicide.", "In all 26 whole reactions that were checked against tabulated enthalpies (of metal halides, carbonyls and RuO₄), all four methods put the way from the gaseous precursor to the film too far uphill, by a mean 1.6 to 1.9 eV a molecule (47% to 57% of the mean size). Their spread doesn't show this error, and how it's shared among the steps is unknown.", "A random 162 steps were searched again on PET-MAD alone, about three times as hard and from another seed. In rev-vdW-DF2 its top was over 0.1 eV lower (about 14% of a typical barrier) in 24, and that much higher in 11. Only 10 of the lower ones were converged saddles that lead to the products, and those were at most 0.5 eV lower.", "As a test of the program alone, VASP made r²SCAN+rVV10 single points on the same structures for 1099 steps of smaller fragments without spin. Its barriers differed from our DFT code's by a mean 0.004 eV (0.6% of their mean size), and by at most 0.03."], "outcome": "The top is a saddle that was converged on DFT's forces, with a negative curvature along its mode. DFT relaxations from its two sides gave the structures before and after it. Those could stop at 0.05 eV/Å, so either may be a shelf and no true minimum.", "top_above_the_reactants_eV": {"rev-vdW-DF2": 0.32, "r²SCAN+rVV10": 0.44, "optB88-vdW": 0.31, "RPBE": 0.45, "range": "0.14 eV, 37% of their mean size (0.13 eV without RPBE)"}, "reaction_energy_eV": {"rev-vdW-DF2": -0.18, "r²SCAN+rVV10": -0.04, "optB88-vdW": -0.23, "RPBE": -0.16, "range": "0.19 eV, 125% of their mean size (0.19 eV without RPBE)", "signs": "agree"}, "rates": {"about": "By transition-state theory, at kT/h over the highest in free energy of the top and the two sides, with no tunnelling, diffusion or count of equivalent paths. Where two fragments meet, a constant is per site, and is to be multiplied by both coverages. The adsorbate's atoms vibrate harmonically on a rigid slab, with imaginary modes and those under 50 cm⁻¹ raised to that, which understates the entropy of what is loosely bound.", "°C": [200, 300, 400], "forward": {"rev-vdW-DF2_zero_point_change_to_the_top_eV": -0.03, "rev-vdW-DF2_prefactor_over_the_top_at_300_°C_per_s": "4.5e+11", "log10_rate_constant_per_s": {"rev-vdW-DF2": [8.5, 9.1, 9.4], "r²SCAN+rVV10": [7.2, 8.0, 8.5], "optB88-vdW": [8.6, 9.1, 9.5], "RPBE": [7.1, 7.9, 8.5], "range": [1.5, 1.2, 1.0], "range_without_RPBE": [1.4, 1.1, 1.0]}}, "backward": {"rev-vdW-DF2_zero_point_change_to_the_top_eV": -0.02, "rev-vdW-DF2_prefactor_over_the_top_at_300_°C_per_s": "1.4e+12", "log10_rate_constant_per_s": {"rev-vdW-DF2": [7.0, 7.9, 8.6], "r²SCAN+rVV10": [7.2, 8.1, 8.7], "optB88-vdW": [6.5, 7.5, 8.2], "RPBE": [5.9, 7.0, 7.8], "range": [1.3, 1.1, 0.9], "range_without_RPBE": [0.7, 0.6, 0.5]}}}, "in_rev-vdW-DF2": {"apart": {"Al(CH3)*": "Al to 4 Al and 1 Cu", "Al*": "Al to 4 Al and 1 Cu", "CH3*": "C to 1 Al"}, "along_the_path": {"before": {"eV_against_the_top_on_the_structures_mesh": -0.33, "parting_Al1–C2_Å": 1.98, "bonded": "Al to 4 Al and 1 Cu"}, "top": {"eV_against_the_top_on_the_structures_mesh": 0.0, "parting_Al1–C2_Å": 2.38, "bonded": "Al to 4 Al and 1 Cu; C to 1 Al"}, "after": {"eV_against_the_top_on_the_structures_mesh": -0.1, "parting_Al1–C2_Å": 3.23, "bonded": "Al to 4 Al and 1 Cu; C to 1 Al"}}, "at_the_top": {"bonds_to_the_slab_Å": {"Al1–Cu(s)": [2.61], "Al1–Al(s)": [2.68, 2.69, 2.71, 2.77], "C2–Al(s)": [2.13]}, "own_bonds_Å": {"Al1–C2": 2.38, "C2–H3": 1.1, "C2–H4": 1.11, "C2–H5": 1.1}, "bader_charge_e": -0.35, "bader_charges_e": {"Al1": 0.46, "C2": -0.85, "H3": 0.01, "H4": 0.01, "H5": 0.01}, "work_function_eV": {"clean": 4.06, "with_it": 4.05}, "d_band_centre_of_the_bonded_atoms_when_clean_eV": -3.8, "largest_move_of_a_slab_atom_Å": 0.34, "wavenumbers_cm-1": "45i 108 136 163 179 211 369 498 646 1167 1371 1382 2839 2946 3009", "structure_Å": "Al1 0.00 0.00 1.62; C2 1.86 -1.27 2.40; H3 1.09 -1.85 2.93; H4 2.72 -1.97 2.32; H5 2.21 -0.45 3.04; Cu(s) 0.11 0.01 -0.99; Al(s) 1.15 2.02 0.25; Al(s) 2.13 -1.02 0.30; Al(s) -2.06 1.02 0.07; Al(s) -1.01 -2.04 0.19"}}, "run_times": ["a search for a fragment's poses with the learned potential PET-MAD (93 atoms): 153 s on 16 vCPUs (AMD EPYC).", "a search for a step's saddles with the learned potential PET-MAD (93 atoms): 1,143 s on 16 vCPUs (AMD EPYC).", "rev-vdW-DF2 search for a saddle and its ends in our DFT code, with the learned potential PET-MAD choosing the steps (93 atoms): 810 s on 16 vCPUs (AMD EPYC).", "rev-vdW-DF2 relaxation of a slab in our DFT code (88 atoms): 45 s on 16 vCPUs (AMD EPYC).", "rev-vdW-DF2 single point on a slab in our DFT code, with a search for lower electronic states, 3 runs (88 to 93 atoms): 29 to 305 s each on 16 vCPUs (AMD EPYC).", "r²SCAN+rVV10 single point on a slab in our DFT code, with a search for lower electronic states, 2 runs (88 to 93 atoms): 112 to 168 s each on 16 vCPUs (AMD EPYC).", "optB88-vdW single point on a slab in our DFT code, with a search for lower electronic states, 2 runs (88 to 93 atoms): 32 to 76 s each on 16 vCPUs (AMD EPYC).", "RPBE single point on a slab in our DFT code, with a search for lower electronic states, 2 runs (88 to 93 atoms): 34 to 50 s each on 16 vCPUs (AMD EPYC).", "searches for saddles and their ends with a learned potential, and not DFT (93 atoms): 54 s on one shared H100.", "rev-vdW-DF2 force constants of an adsorbate by finite differences in our DFT code (93 atoms): 972 s on 16 vCPUs (AMD EPYC)."]}